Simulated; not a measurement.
{"material": "amorphous Ta₁O₂.₁₄N₀.₂₄ on monolayer MoS₂", "family": "amorphous insulators on monolayer channels", "design": {"channel": "MoS2", "host": "Ta", "guest": null, "share": 0.3, "nitrogen": 0.1}, "what": "one periodic stack of amorphous Ta₁O₂.₁₄N₀.₂₄ and monolayer MoS₂, with two interfaces", "formula": "Mo12Ta32H8N8O72S24", "method": "A stack is periodic, with one perfect trigonal prismatic sheet of 12 formula units between the two faces of a film of the insulator. The film was melted and quenched alone by the learned potential PET-MAD, with every mass set to 25 u, and four hydrogens on each face, which extra anions balance (two H₂O in an oxide). Restraints kept it within 21 Å, the anions apart, and each hydrogen on an anion near its face. That potential, with D3's dispersion, laid the sheet on the film and set the stack's height. Then r²SCAN+rVV10 relaxed its atoms for up to about eight steps at Γ, and r²SCAN at one other k-point lined up the sheet and the film's middle by the potentials at their atoms. The insulator's edges are medians over 6 cells of the glass alone, which PET-MAD quenched and r²SCAN relaxed. They are from PBE0 with 1/ε∞ of exact exchange, in one snapshot of PET-MAD's zero-point and 300 K vibrations. The sheet is cut from the 2H crystal, as r²SCAN+rVV10 relaxes that. Its edges are the free sheet's in HSE06, each moved as spin–orbit coupling moves r²SCAN's. The code is our DFT code, but for the crystal, the spin–orbit shifts and the glass's ε∞, which are VASP's.", "check_against_measurements": {"summary": "This method failed its check, against 20 barriers for holes by photoemission on MoS₂ and WS₂ of one or more layers. A change of insulator was 1.31 eV off (root mean square), where 0.5 was allowed and predicting no change gives 1.28. The values were 1.0 eV off, and the worst, one each of TiO₂ and ZnO, 2.5 eV. Three changes of channel on silica were 0.95 eV off, against 0.57. Six conduction edges by internal photoemission were from 0.4 eV too low to 1.4 eV too high. These figures are from before hydrogen was tethered to the anions in the melt. The channel's gap, which the barrier for electrons subtracts, is unchecked, as are the density, the permittivity and the bonds.", "properties": {}}, "caveats": ["The barriers rest on the dipoles of the film's faces, which the potential and the assumed amount of hydrogen set, and the standard errors leave that out. The potential feels no long-range field, and nothing keeps a film unpolarised. So a stack's barriers are for the film's middle, between faces whose own can differ by 2 eV. An insulator that is grown on a sheet may meet it quite differently, and its screening of the sheet's gap isn't included.", "A stack has a gap if r²SCAN gives it over 0.3 eV at its one k-point. The others are averaged in, and the mean is unsound if they are the majority.", "By our own rule, a cell is partly crystallised if its cations' strongest Bragg peak is over half a perfect crystal's. Glassy ones have 0.15 to 0.4 of it, and some lie between.", "The hybrid's gaps of these glasses can miss those of real films by about 2 eV either way. Silica's is 9.9 eV against a measured 8.9 (Afanas'ev and Stesmans, 2000).", "The quick quench leaves defects in some films, such as molecules of water, or silicon with under four anions."], "this_stack": {"electron_barrier_ev": 1.131, "hole_barrier_ev": 1.566, "r2scan_gap_at_one_k_point_ev": 2.134}, "mean_of_all_stacks": {"electron_barrier_ev": 0.907, "hole_barrier_ev": 1.786, "percent_with_a_gap": 100.0}, "partly_crystallised": false, "strongest_bragg_peak_of_the_cations": 0.25, "closest_pair_across_without_hydrogen": {"atoms": "S–O", "angstrom": 3.04}, "hydrogens_on_no_anion": 0, "oxygens_with_two_or_more_hydrogens": 0, "quench_ps": 13.8, "structure_from_learned_potential": {"lattice_angstrom": [[11.0, 0.0, 0.0], [-5.5, 9.526, 0.0], [0.0, 0.0, 25.729]], "sites_fractional": [["Mo", 0.1746, 0.6587, 0.0605], ["S", 0.8412, 0.325, 0.9993], ["S", 0.8415, 0.3253, 0.1203], ["Mo", 0.3417, 0.9915, 0.0601], ["S", 0.0088, 0.6582, 0.9997], ["S", 0.0079, 0.6585, 0.1207], ["Mo", 0.1763, 0.1579, 0.0596], ["S", 0.8422, 0.8245, 0.9995], ["S", 0.8422, 0.8243, 0.1199], ["Mo", 0.3424, 0.491, 0.0603], ["S", 0.0095, 0.1589, 0.9991], ["S", 0.0105, 0.1607, 0.1191], ["Mo", 0.5088, 0.8245, 0.0602], ["S", 0.1759, 0.4931, 0.0005], ["S", 0.1747, 0.4916, 0.1206], ["Mo", 0.509, 0.3247, 0.0601], ["S", 0.1758, 0.9911, 0.9994], ["S", 0.1753, 0.9918, 0.1205], ["Mo", 0.6755, 0.6579, 0.0601], ["S", 0.343, 0.3247, 0.9998], ["S", 0.3422, 0.3242, 0.1205], ["Mo", 0.8426, 0.9916, 0.0596], ["S", 0.509, 0.6576, 0.0], ["S", 0.5091, 0.6582, 0.1209], ["Mo", 0.6753, 0.1583, 0.06], ["S", 0.3417, 0.8245, 0.9998], ["S", 0.3421, 0.8254, 0.1207], ["Mo", 0.8419, 0.4918, 0.06], ["S", 0.5085, 0.158, 0.9997], ["S", 0.5088, 0.1583, 0.1205], ["Mo", 0.0092, 0.8249, 0.0599], ["S", 0.6753, 0.4917, 0.9996], ["S", 0.6754, 0.4916, 0.1205], ["Mo", 0.0081, 0.3255, 0.0596], ["S", 0.6752, 0.9914, 0.9996], ["S", 0.6762, 0.9922, 0.1203], ["O", 0.9126, 0.8728, 0.5997], ["Ta", 0.1699, 0.75, 0.6522], ["O", 0.2029, 0.6936, 0.8319], ["O", 0.6492, 0.6158, 0.562], ["O", 0.3081, 0.3307, 0.4284], ["O", 0.0294, 0.4441, 0.8832], ["O", 0.1011, 0.537, 0.7404], ["O", 0.674, 0.7135, 0.6634], ["N", 0.1765, 0.7157, 0.2831], ["O", 0.4498, 0.3704, 0.8398], ["N", 0.9204, 0.8257, 0.3455], ["Ta", 0.7072, 0.7828, 0.5963], ["O", 0.4869, 0.2125, 0.5878], ["Ta", 0.6025, 0.718, 0.4362], ["O", 0.5537, 0.7949, 0.4908], ["O", 0.9512, 0.4678, 0.469], ["O", 0.3784, 0.3771, 0.5576], ["Ta", 0.3049, 0.6988, 0.3346], ["Ta", 0.32, 0.422, 0.4972], ["O", 0.7844, 0.7571, 0.4532], ["O", 0.008, 0.1143, 0.4164], ["O", 0.202, 0.3763, 0.6845], ["O", 0.4863, 0.7675, 0.388], ["Ta", 0.8513, 0.4149, 0.6142], ["O", 0.4388, 0.4831, 0.7335], ["Ta", 0.8667, 0.1593, 0.5539], ["O", 0.6803, 0.1265, 0.3866], ["O", 0.2265, 0.0682, 0.5358], ["O", 0.4508, 0.898, 0.321], ["O", 0.4685, 0.7233, 0.8825], ["O", 0.0451, 0.743, 0.7102], ["O", 0.2229, 0.2231, 0.7661], ["O", 0.6657, 0.4204, 0.7407], ["O", 0.2865, 0.0245, 0.7989], ["O", 0.167, 0.2471, 0.3366], ["O", 0.3675, 0.0171, 0.4548], ["O", 0.2204, 0.5198, 0.3758], ["O", 0.2956, 0.4531, 0.9027], ["O", 0.735, 0.4127, 0.5586], ["Ta", 0.2684, 0.5432, 0.7228], ["O", 0.5146, 0.5292, 0.4713], ["O", 0.5729, 0.2225, 0.8033], ["O", 0.7098, 0.4884, 0.6436], ["O", 0.787, 0.2076, 0.6067], ["O", 0.7069, 0.3936, 0.4151], ["O", 0.5041, 0.2852, 0.4873], ["O", 0.1729, 0.9028, 0.6174], ["O", 0.7374, 0.9427, 0.302], ["O", 0.0122, 0.9535, 0.7483], ["Ta", 0.4158, 0.7812, 0.5473], ["N", 0.5645, 0.5519, 0.3755], ["O", 0.7408, 0.9081, 0.4016], ["O", 0.1222, 0.3553, 0.4756], ["Ta", 0.5079, 0.5379, 0.3036], ["Ta", 0.3926, 0.7658, 0.8245], ["O", 0.1661, 0.7234, 0.4738], ["O", 0.2375, 0.0329, 0.2755], ["O", 0.8771, 0.3179, 0.7938], ["Ta", 0.1246, 0.561, 0.5177], ["O", 0.4212, 0.6987, 0.7629], ["O", 0.177, 0.1357, 0.6523], ["Ta", 0.5317, 0.3874, 0.4186], ["O", 0.3213, 0.895, 0.7033], ["Ta", 0.1128, 0.8529, 0.3091], ["Ta", 0.8208, 0.3118, 0.4329], ["N", 0.1729, 0.9967, 0.372], ["Ta", 0.1946, 0.8781, 0.4331], ["Ta", 0.0991, 0.0224, 0.5944], ["O", 0.1339, 0.1612, 0.8612], ["Ta", 0.5697, 0.4149, 0.586], ["O", 0.1863, 0.771, 0.3723], ["O", 0.9947, 0.5971, 0.6285], ["O", 0.0442, 0.8913, 0.4622], ["O", 0.3879, 0.6157, 0.2922], ["O", 0.5205, 0.769, 0.6002], ["O", 0.9934, 0.4076, 0.5648], ["O", 0.0325, 0.1482, 0.5662], ["Ta", 0.0385, 0.5008, 0.8131], ["O", 0.929, 0.5869, 0.8026], ["Ta", 0.1263, 0.3241, 0.3986], ["O", 0.4618, 0.974, 0.5414], ["Ta", 0.8282, 0.8285, 0.2814], ["Ta", 0.4271, 0.0398, 0.7477], ["O", 0.4767, 0.9536, 0.8098], ["N", 0.9299, 0.0143, 0.2277], ["O", 0.9852, 0.8128, 0.2521], ["Ta", 0.4124, 0.1133, 0.5248], ["O", 0.7557, 0.6827, 0.7524], ["Ta", 0.1268, 0.0358, 0.8068], ["N", 0.2216, 0.7027, 0.5731], ["Ta", 0.6253, 0.9562, 0.3555], ["Ta", 0.304, 0.2774, 0.699], ["O", 0.0151, 0.8499, 0.8334], ["Ta", 0.9438, 0.7512, 0.7669], ["Ta", 0.283, 0.1667, 0.3305], ["O", 0.839, 0.3622, 0.6865], ["O", 0.282, 0.6602, 0.6681], ["O", 0.4158, 0.3475, 0.2869], ["O", 0.952, 0.3183, 0.3849], ["Ta", 0.9317, 0.9203, 0.4121], ["O", 0.6195, 0.1096, 0.7232], ["O", 0.4668, 0.4051, 0.6504], ["O", 0.4087, 0.182, 0.713], ["N", 0.3145, 0.5899, 0.5091], ["Ta", 0.2726, 0.3528, 0.8456], ["N", 0.6734, 0.6553, 0.2659], ["O", 0.7985, 0.188, 0.4891], ["O", 0.7567, 0.9672, 0.562], ["O", 0.4473, 0.2345, 0.3726], ["O", 0.2097, 0.4522, 0.8012], ["Ta", 0.7348, 0.2934, 0.7476], ["Ta", 0.621, 0.541, 0.7042], ["H", 0.1701, 0.6936, 0.2445], ["H", 0.0351, 0.0523, 0.2249], ["H", 0.8925, 0.986, 0.1908], ["H", 0.9123, 0.093, 0.2383], ["H", 0.1044, 0.4608, 0.907], ["H", 0.4941, 0.3232, 0.822], ["H", 0.416, 0.6264, 0.8971], ["H", 0.5763, 0.1687, 0.8323]]}, "structure_after_r2scan": {"lattice_angstrom": [[11.0, 0.0, 0.0], [-5.5, 9.526, 0.0], [0.0, 0.0, 25.729]], "sites_fractional": [["Mo", 0.1913, 0.6788, 0.0623], ["S", 0.8573, 0.345, 0.001], ["S", 0.8581, 0.3453, 0.1225], ["Mo", 0.3581, 0.0116, 0.0621], ["S", 0.0249, 0.6782, 0.0011], ["S", 0.0243, 0.6784, 0.1227], ["Mo", 0.1919, 0.1785, 0.0615], ["S", 0.8577, 0.8443, 0.001], ["S", 0.8571, 0.8435, 0.1221], ["Mo", 0.3576, 0.5111, 0.0621], ["S", 0.0251, 0.179, 0.0006], ["S", 0.0258, 0.1804, 0.1214], ["Mo", 0.5246, 0.8445, 0.0621], ["S", 0.1917, 0.5132, 0.0017], ["S", 0.1908, 0.5116, 0.1228], ["Mo", 0.5247, 0.3448, 0.0621], ["S", 0.1917, 0.0114, 0.001], ["S", 0.191, 0.0118, 0.1226], ["Mo", 0.6906, 0.6774, 0.0619], ["S", 0.3588, 0.3452, 0.0012], ["S", 0.3577, 0.3444, 0.1227], ["Mo", 0.8581, 0.0117, 0.0615], ["S", 0.524, 0.6774, 0.0015], ["S", 0.5243, 0.6776, 0.1229], ["Mo", 0.6915, 0.1783, 0.062], ["S", 0.3581, 0.845, 0.0013], ["S", 0.3583, 0.8452, 0.1229], ["Mo", 0.8579, 0.5117, 0.0619], ["S", 0.5246, 0.1782, 0.0013], ["S", 0.5248, 0.1782, 0.1227], ["Mo", 0.0248, 0.8448, 0.0618], ["S", 0.691, 0.5112, 0.0011], ["S", 0.6913, 0.5114, 0.1227], ["Mo", 0.0245, 0.346, 0.0615], ["S", 0.6909, 0.0112, 0.0011], ["S", 0.6919, 0.0117, 0.1227], ["O", 0.9081, 0.8664, 0.597], ["Ta", 0.1617, 0.7432, 0.6542], ["O", 0.2061, 0.6934, 0.8301], ["O", 0.6435, 0.6091, 0.5611], ["O", 0.299, 0.3191, 0.4274], ["O", 0.0392, 0.4447, 0.8809], ["O", 0.1022, 0.5414, 0.7386], ["O", 0.6742, 0.7095, 0.6619], ["N", 0.165, 0.7017, 0.2835], ["O", 0.4487, 0.3697, 0.8389], ["N", 0.9091, 0.8129, 0.3428], ["Ta", 0.7023, 0.7772, 0.5946], ["O", 0.4816, 0.2048, 0.5879], ["Ta", 0.5959, 0.7088, 0.4343], ["O", 0.5433, 0.7826, 0.49], ["O", 0.9443, 0.4605, 0.4678], ["O", 0.3716, 0.3671, 0.5574], ["Ta", 0.2997, 0.6914, 0.3338], ["Ta", 0.3118, 0.4098, 0.4968], ["O", 0.7773, 0.7506, 0.4525], ["O", 0.9969, 0.1036, 0.4163], ["O", 0.201, 0.3757, 0.6835], ["O", 0.4788, 0.7618, 0.3874], ["Ta", 0.8442, 0.407, 0.6141], ["O", 0.4366, 0.4794, 0.7324], ["Ta", 0.8636, 0.1565, 0.5532], ["O", 0.6767, 0.1162, 0.385], ["O", 0.2203, 0.0593, 0.5356], ["O", 0.446, 0.888, 0.3181], ["O", 0.4727, 0.7239, 0.8818], ["O", 0.0331, 0.7355, 0.7099], ["O", 0.2191, 0.2204, 0.7655], ["O", 0.6644, 0.419, 0.7405], ["O", 0.2827, 0.0228, 0.8004], ["O", 0.1534, 0.2356, 0.3351], ["O", 0.3609, 0.0142, 0.4542], ["O", 0.2166, 0.5105, 0.3755], ["O", 0.2899, 0.4506, 0.9001], ["O", 0.729, 0.4052, 0.5576], ["Ta", 0.27, 0.5438, 0.7214], ["O", 0.5046, 0.5196, 0.4704], ["O", 0.5722, 0.2238, 0.8048], ["O", 0.7051, 0.4802, 0.6427], ["O", 0.7817, 0.2008, 0.6067], ["O", 0.6975, 0.3828, 0.4139], ["O", 0.4972, 0.2799, 0.4877], ["O", 0.1654, 0.8937, 0.6182], ["O", 0.7299, 0.9288, 0.2987], ["O", 0.0094, 0.9501, 0.7478], ["Ta", 0.4109, 0.7729, 0.5464], ["N", 0.554, 0.5429, 0.3749], ["O", 0.7331, 0.8931, 0.3978], ["O", 0.1141, 0.3448, 0.4744], ["Ta", 0.4974, 0.5277, 0.3024], ["Ta", 0.3956, 0.7653, 0.8239], ["O", 0.1684, 0.7177, 0.4719], ["O", 0.2315, 0.0224, 0.2772], ["O", 0.8793, 0.3171, 0.7924], ["Ta", 0.1194, 0.5543, 0.5171], ["O", 0.4228, 0.6985, 0.7618], ["O", 0.1726, 0.1296, 0.6522], ["Ta", 0.5227, 0.3779, 0.4183], ["O", 0.3116, 0.8896, 0.7057], ["Ta", 0.1026, 0.8417, 0.308], ["Ta", 0.8137, 0.3042, 0.4322], ["N", 0.1555, 0.9872, 0.3728], ["Ta", 0.1895, 0.8723, 0.4328], ["Ta", 0.0942, 0.0166, 0.5939], ["O", 0.1318, 0.1621, 0.8604], ["Ta", 0.5639, 0.4073, 0.5846], ["O", 0.187, 0.7703, 0.3709], ["O", 0.9912, 0.5875, 0.6286], ["O", 0.0352, 0.8771, 0.4624], ["O", 0.3798, 0.6079, 0.2906], ["O", 0.5152, 0.7626, 0.5998], ["O", 0.9861, 0.3989, 0.5636], ["O", 0.0285, 0.1422, 0.5662], ["Ta", 0.0397, 0.5014, 0.8113], ["O", 0.9282, 0.5861, 0.8026], ["Ta", 0.1176, 0.3153, 0.3978], ["O", 0.457, 0.9662, 0.5404], ["Ta", 0.8194, 0.8152, 0.2786], ["Ta", 0.4221, 0.0364, 0.7487], ["O", 0.4754, 0.9529, 0.81], ["N", 0.9326, 0.0139, 0.2302], ["O", 0.9785, 0.8006, 0.2504], ["Ta", 0.4074, 0.1054, 0.5249], ["O", 0.7479, 0.6799, 0.753], ["Ta", 0.1221, 0.0332, 0.807], ["N", 0.2147, 0.6952, 0.5715], ["Ta", 0.6205, 0.947, 0.3528], ["Ta", 0.2998, 0.2736, 0.698], ["O", 0.0077, 0.848, 0.8336], ["Ta", 0.936, 0.7484, 0.7673], ["Ta", 0.2724, 0.1582, 0.3307], ["O", 0.8325, 0.3556, 0.6865], ["O", 0.2831, 0.6618, 0.6669], ["O", 0.4049, 0.3372, 0.2869], ["O", 0.9458, 0.3127, 0.3837], ["Ta", 0.9293, 0.9121, 0.4103], ["O", 0.6144, 0.1072, 0.7241], ["O", 0.4632, 0.3986, 0.6499], ["O", 0.4054, 0.1803, 0.7145], ["N", 0.3065, 0.5772, 0.5105], ["Ta", 0.2711, 0.351, 0.8431], ["N", 0.6635, 0.6393, 0.2643], ["O", 0.79, 0.1817, 0.4888], ["O", 0.753, 0.9632, 0.5611], ["O", 0.4368, 0.224, 0.3728], ["O", 0.2092, 0.4517, 0.798], ["Ta", 0.7321, 0.2906, 0.7485], ["Ta", 0.6188, 0.537, 0.7033], ["H", 0.1516, 0.6717, 0.2455], ["H", 0.023, 0.0266, 0.2142], ["H", 0.8727, 0.0153, 0.2003], ["H", 0.9561, 0.0999, 0.2522], ["H", 0.1188, 0.4513, 0.9001], ["H", 0.4948, 0.3213, 0.8231], ["H", 0.422, 0.6289, 0.8974], ["H", 0.5751, 0.1691, 0.8336]]}, "definitions": "The barrier for holes is the channel's valence edge less the insulator's, and that for electrons is the insulator's conduction edge less the channel's. By our own rule, the glass's valence edge passes over one filled level for every 20 anions, which in oxides usually puts it 0.2 to 0.7 eV under the highest, and with nitrogen can put it further. Its conduction edge passes over up to as many empty levels that are spread over fewer than ten atoms.", "run_times": ["r²SCAN and HSE06 on the channel in our DFT code, 2 runs (3 to 12 atoms): 8 to 30 s each on 16 vCPUs (AMD EPYC, Intel Xeon).", "melt, quench and vibrations of the glass with PET-MAD, 6 runs (98 atoms): 808 to 2,066 s each on 4 vCPUs (AMD EPYC, Intel Xeon).", "r²SCAN relaxation of the glass in our DFT code, 6 runs (98 atoms): 106 to 384 s each on 16 vCPUs (AMD EPYC).", "levels of the glass in our DFT code, once with HSE06 and twice with dielectric-dependent PBE0, 6 runs (98 atoms): 179 to 394 s each on 16 vCPUs (AMD EPYC).", "melt and quench of the film with PET-MAD, 16 runs (120 atoms): 1,098 to 4,220 s each on 4 vCPUs (AMD EPYC, Intel Xeon).", "relaxation of the sheet on the film with PET-MAD and D3, 16 runs (156 atoms): 363 to 611 s each on 4 vCPUs (AMD EPYC, Intel Xeon).", "r²SCAN+rVV10 relaxation of the stack in our DFT code, 16 runs (156 atoms): 63 to 130 s each on 16 vCPUs (AMD EPYC, Intel Xeon)."]}